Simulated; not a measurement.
{"material": "amorphous SiO₂/largely crystalline HfO₂ with an oxide layer of 75% B and 25% Hg", "family": "dipole layers between amorphous silica and largely crystalline hafnia", "design": {"dopant": "Hg", "codopant": "B", "share": 75}, "added_cations_1e14_per_cm2": {"B": 5.44, "Hg": 1.81}, "method": "Learned potentials made this structure. NEP89 quenched the two films, and PET-MAD relaxed them, and then, with every mass set to 25 u, melted the middle of the stack at 5000 K, held it at 3200 K for 4.5 ps, cooled it to 1400 K in 9 ps and then to 100 K, and relaxed it. r²SCAN at 500 eV (PAW, Γ point, dipole correction) then relaxed it for up to 12 steps, towards 0.12 eV/Å. Atoms tagged 0 stayed where the potentials put them, and those tagged 2 moved as one body. The undoped stacks' and crystalline oxides' values were calculated beforehand in the DFT code, with the same PAW files. A threshold shift is the vacuum step of a blank, which is the same stack with a layer of HfO₂, less this stack's.", "check_against_measurements": "This method missed its check: for six elements, differences between mean shifts were 0.32 V off, where 0.25 was allowed and predicting no change gives 0.44. That supports a large change's direction, and not its size. The other quantities are unchecked. No measured shift was compared for B. No measured shift was compared for Hg.", "limits": "There is no silicon channel, gate metal or fixed charge, and the layer was put at the interface by hand. The potentials have no explicit long-range electrostatics. PET-MAD's energies favour large dipoles more than r²SCAN's do, so it probably exaggerates differences between layers. The slab's free faces can set its gap. The melt's height is fixed by an assumed volume for each oxide, which the added thickness mostly repeats.", "note": "This is one small glass. Its step scatters from glass to glass by 0.6 to 1.2 V, depending on the layer, so only the mean of many is a prediction. A state's shares are as the DFT code divides it among the atoms, and another division would give other shares.", "zero_of_the_shifts": "The blank only adds HfO₂ to HfO₂, which should shift nothing, yet its vacuum step lies 0.26 ± 0.05 V from that of the stack with no layer, for an unknown cause. So the zero of these shifts is unsure by about that much, and those from the blank were mostly more negative than the measured ones.", "threshold_shift_of_all_cells_V": {"mean": -0.563, "standard_error": 0.1, "cells": 96, "mean_from_the_stack_with_no_layer": -0.303}, "r2SCAN": {"vacuum_step_hafnia_less_silica_eV": -0.769, "slab_gap_eV": 2.677, "highest_filled_state_shares": {"O": 0.94, "Si": 0.0, "Hf": 0.06, "B": 0.0, "Hg": 0.0}, "lowest_empty_state_shares": {"O": 0.48, "Si": 0.01, "Hf": 0.07, "B": 0.03, "Hg": 0.41}, "threshold_shift_V": -0.321, "largest_force_left_eV_per_angstrom": 0.087, "dopants": {"B": {"effective_coordination_number": 2.97, "oxygen_bond_angstrom": 1.372, "share_of_its_oxygens_on_Si": 0.25, "share_of_its_oxygens_on_Hf": 0.62}, "Hg": {"effective_coordination_number": 1.99, "oxygen_bond_angstrom": 2.02, "share_of_its_oxygens_on_Si": 0.0, "share_of_its_oxygens_on_Hf": 1.0}}, "Si_O_Si_bridges": 46, "oxygens_on_one_Si": 4, "O_O_bonds": 0}, "structure_from_the_learned_potentials": {"cell_angstrom": [10.5, 10.5, 29.0], "elements": "O O O Si O O Si Si O O O O O O Si O O Si Si O O O Si O O Si Si Si Si O O O Si Si O O O O O O O O O Si O Si O O O O O O Si Si Si O Si O Si O Si O O Si O Si Si O O O O O O O Hf Hf O O O Hf O O O Hf O Hf Hf O O O O Hf O Hf O O Hf O Hf O Hf O O Hf O Hf O O O O O O Hf O O O O Hf Hf Hf O O O O O Hf O Hf O O O Hf Hf Hf O O Hf O Hf O O O O O B B O O O B O O O B Hg B B O O Hg O O O", "tags": "0101010001001100011110011111000000101000011100110011001110000000111100112121111221111222211111112111122221221222211122112221111212112112212211211111111111111111111", "positions_angstrom": [[1.491, 1.993, 8.861], [2.284, 4.157, 10.262], [9.067, 2.102, 5.356], [4.675, 9.614, 12.904], [9.126, 8.83, 7.513], [8.812, 5.343, 16.18], [10.117, 4.784, 8.237], [3.852, 3.66, 6.524], [1.049, 8.034, 7.58], [5.146, 8.598, 10.009], [8.272, 7.332, 5.513], [5.706, 0.946, 8.082], [7.341, 2.014, 9.958], [0.393, 10.093, 9.126], [5.2, 6.271, 7.139], [8.322, 10.027, 5.318], [3.523, 3.583, 8.085], [0.701, 0.971, 9.894], [2.15, 4.324, 11.86], [0.558, 4.298, 12.264], [7.513, 7.755, 10.878], [2.605, 4.09, 5.612], [10.39, 8.672, 8.516], [1.653, 0.787, 11.221], [9.304, 6.188, 11.816], [8.447, 2.108, 11.146], [6.525, 9.006, 10.681], [9.755, 4.725, 11.371], [1.323, 4.971, 5.987], [8.034, 4.657, 5.709], [4.728, 7.453, 6.133], [4.507, 6.543, 8.586], [7.152, 0.854, 8.834], [3.943, 8.838, 6.429], [2.769, 7.577, 10.28], [4.949, 4.838, 6.435], [10.135, 4.734, 9.812], [9.481, 3.463, 7.533], [6.614, 1.457, 5.637], [8.233, 0.871, 7.615], [0.058, 4.29, 5.247], [7.317, 10.002, 9.692], [2.759, 2.945, 12.527], [3.946, 7.902, 9.228], [1.112, 4.947, 7.615], [1.286, 8.006, 5.967], [9.833, 1.594, 10.489], [3.723, 2.003, 10.288], [4.82, 10.1, 6.002], [6.773, 6.34, 7.4], [8.575, 3.662, 11.574], [9.964, 7.735, 9.76], [9.26, 3.594, 5.916], [5.319, 1.043, 6.492], [2.768, 2.929, 9.317], [3.809, 8.273, 12.596], [3.03, 1.532, 11.696], [9.29, 6.03, 7.598], [9.034, 8.709, 5.889], [0.013, 8.662, 5.239], [8.076, 6.075, 6.516], [2.578, 8.879, 5.579], [1.52, 6.485, 5.49], [8.101, 0.973, 5.992], [6.081, 9.637, 12.101], [2.663, 7.367, 11.894], [9.099, 7.63, 11.124], [0.548, 9.641, 13.776], [3.565, 8.89, 8.008], [4.25, 2.17, 6.096], [3.878, 0.494, 12.581], [7.546, 0.859, 14.855], [6.884, 5.4, 23.054], [0.992, 5.905, 17.83], [4.171, 5.637, 23.154], [1.928, 7.667, 18.684], [2.913, 1.335, 17.892], [0.647, 10.074, 19.643], [5.071, 9.616, 14.481], [4.288, 1.734, 23.194], [8.195, 0.285, 23.196], [2.214, 3.98, 19.793], [7.83, 3.983, 20.037], [9.242, 5.711, 19.544], [5.997, 7.412, 14.826], [6.953, 7.327, 22.368], [1.389, 3.593, 21.585], [5.25, 7.35, 23.587], [10.469, 3.517, 23.174], [4.102, 5.969, 14.926], [2.778, 5.769, 12.263], [1.029, 0.151, 17.681], [5.09, 3.61, 19.676], [1.267, 3.641, 18.094], [8.301, 1.276, 20.801], [0.361, 8.591, 17.65], [9.546, 9.107, 22.989], [3.513, 4.164, 17.605], [2.635, 5.631, 16.154], [1.115, 6.57, 15.329], [8.664, 2.353, 19.052], [8.012, 8.085, 23.761], [8.298, 6.21, 21.223], [9.162, 5.137, 22.748], [5.679, 1.984, 21.761], [4.838, 2.498, 18.061], [2.702, 2.144, 22.112], [4.882, 5.424, 21.339], [2.866, 9.505, 17.843], [2.317, 5.05, 22.591], [2.966, 0.026, 23.354], [8.471, 9.041, 21.279], [6.373, 3.906, 21.606], [1.606, 3.754, 16.021], [3.24, 9.638, 21.057], [0.007, 5.112, 21.157], [10.245, 6.797, 23.234], [4.161, 8.964, 22.824], [9.453, 8.972, 19.356], [7.112, 0.72, 16.897], [4.619, 3.684, 23.669], [5.479, 0.045, 23.314], [8.007, 3.324, 22.652], [3.41, 6.768, 17.673], [6.286, 5.079, 14.814], [7.537, 3.879, 15.747], [0.171, 7.313, 19.981], [9.373, 1.829, 22.531], [6.517, 9.177, 16.294], [0.194, 0.379, 23.141], [5.841, 6.221, 18.932], [4.096, 5.379, 19.326], [6.815, 0.144, 21.688], [10.01, 6.984, 16.414], [8.066, 1.302, 12.519], [2.865, 7.377, 23.05], [1.675, 0.248, 21.62], [8.736, 7.262, 18.324], [1.281, 6.854, 21.842], [5.786, 8.798, 21.421], [0.302, 1.942, 21.03], [2.717, 6.702, 20.242], [0.823, 8.823, 21.957], [5.92, 2.725, 16.428], [8.042, 1.599, 13.862], [5.843, 8.724, 15.161], [6.7, 1.721, 18.7], [9.555, 8.792, 12.16], [8.4, 2.417, 16.984], [5.443, 6.133, 14.823], [0.271, 0.128, 15.858], [9.568, 8.583, 15.323], [4.98, 0.325, 17.65], [0.281, 8.774, 12.766], [6.193, 7.71, 17.711], [10.416, 9.61, 15.002], [3.656, 0.127, 17.797], [8.552, 2.922, 14.211], [1.208, 7.879, 12.319], [10.494, 3.286, 14.908], [8.523, 10.351, 18.178], [9.878, 4.059, 18.652], [0.271, 1.892, 18.212]]}, "structure_after_r2SCAN": {"cell_angstrom": [10.5, 10.5, 29.0], "elements": "O O O Si O O Si Si O O O O O O Si O O Si Si O O O Si O O Si Si Si Si O O O Si Si O O O O O O O O O Si O Si O O O O O O Si Si Si O Si O Si O Si O O Si O Si Si O O O O O O O Hf Hf O O O Hf O O O Hf O Hf Hf O O O O Hf O Hf O O Hf O Hf O Hf O O Hf O Hf O O O O O O Hf O O O O Hf Hf Hf O O O O O Hf O Hf O O O Hf Hf Hf O O Hf O Hf O O O O O B B O O O B O O O B Hg B B O O Hg O O O", "tags": "0101010001001100011110011111000000101000011100110011001110000000111100112121111221111222211111112111122221221222211122112221111212112112212211211111111111111111111", "positions_angstrom": [[1.491, 1.993, 8.861], [2.303, 4.172, 10.252], [9.067, 2.102, 5.356], [4.692, 9.655, 12.911], [9.126, 8.83, 7.513], [9.0, 5.503, 16.116], [10.117, 4.784, 8.237], [3.852, 3.66, 6.524], [1.049, 8.034, 7.58], [5.192, 8.589, 9.979], [8.272, 7.332, 5.513], [5.706, 0.946, 8.082], [7.329, 2.024, 9.947], [0.392, 10.096, 9.123], [5.2, 6.271, 7.139], [8.322, 10.027, 5.318], [3.523, 3.583, 8.085], [0.694, 0.979, 9.885], [2.162, 4.344, 11.848], [0.569, 4.323, 12.234], [7.537, 7.793, 10.937], [2.605, 4.09, 5.612], [10.39, 8.672, 8.516], [1.637, 0.804, 11.213], [9.338, 6.229, 11.842], [8.459, 2.165, 11.11], [6.545, 9.026, 10.682], [9.764, 4.77, 11.364], [1.323, 4.971, 5.987], [8.034, 4.657, 5.709], [4.728, 7.453, 6.133], [4.507, 6.543, 8.586], [7.152, 0.854, 8.834], [3.943, 8.838, 6.429], [2.809, 7.602, 10.3], [4.949, 4.838, 6.435], [10.157, 4.78, 9.807], [9.481, 3.463, 7.533], [6.614, 1.457, 5.637], [8.233, 0.871, 7.615], [0.058, 4.29, 5.247], [7.344, 10.004, 9.682], [2.752, 2.961, 12.518], [3.967, 7.909, 9.229], [1.112, 4.947, 7.615], [1.286, 8.006, 5.967], [9.83, 1.64, 10.436], [3.716, 2.003, 10.289], [4.82, 10.1, 6.002], [6.773, 6.34, 7.4], [8.558, 3.729, 11.506], [9.961, 7.747, 9.764], [9.26, 3.594, 5.916], [5.319, 1.043, 6.492], [2.768, 2.93, 9.318], [3.851, 8.291, 12.619], [3.015, 1.543, 11.698], [9.29, 6.03, 7.598], [9.034, 8.709, 5.889], [0.013, 8.662, 5.239], [8.076, 6.075, 6.516], [2.578, 8.879, 5.579], [1.52, 6.485, 5.49], [8.101, 0.973, 5.992], [6.069, 9.708, 12.062], [2.702, 7.387, 11.914], [9.128, 7.67, 11.151], [0.669, 9.771, 13.682], [3.565, 8.89, 8.008], [4.25, 2.17, 6.096], [3.85, 0.506, 12.586], [7.596, 1.042, 14.829], [7.015, 5.594, 22.986], [1.158, 6.103, 17.754], [4.303, 5.832, 23.086], [2.096, 7.88, 18.628], [3.065, 1.537, 17.828], [0.793, 10.268, 19.558], [5.136, 9.701, 14.471], [4.42, 1.929, 23.125], [8.327, 0.48, 23.128], [2.354, 4.182, 19.73], [7.982, 4.168, 19.966], [9.369, 5.88, 19.485], [6.215, 7.568, 14.717], [7.085, 7.522, 22.3], [1.521, 3.788, 21.517], [5.382, 7.544, 23.519], [10.601, 3.712, 23.105], [4.351, 6.099, 14.909], [2.803, 5.782, 12.265], [1.18, 0.337, 17.607], [5.234, 3.806, 19.622], [1.419, 3.845, 18.027], [8.432, 1.467, 20.733], [0.523, 8.774, 17.587], [9.678, 9.302, 22.921], [3.646, 4.368, 17.554], [2.831, 5.823, 16.096], [1.322, 6.767, 15.263], [8.824, 2.538, 18.986], [8.144, 8.28, 23.692], [8.43, 6.404, 21.155], [9.294, 5.331, 22.68], [5.81, 2.178, 21.692], [4.99, 2.714, 17.997], [2.834, 2.338, 22.044], [5.014, 5.619, 21.271], [3.03, 9.714, 17.744], [2.449, 5.244, 22.523], [3.098, 0.221, 23.285], [8.602, 9.235, 21.211], [6.505, 4.1, 21.538], [1.756, 3.939, 15.951], [3.366, 9.836, 20.972], [0.136, 5.301, 21.086], [10.377, 6.991, 23.166], [4.293, 9.158, 22.755], [9.606, 9.136, 19.3], [7.249, 0.866, 16.876], [4.751, 3.879, 23.6], [5.611, 0.239, 23.246], [8.138, 3.519, 22.584], [3.567, 6.974, 17.618], [6.543, 5.241, 14.607], [7.713, 4.049, 15.665], [0.319, 7.5, 19.913], [9.505, 2.023, 22.462], [6.684, 9.317, 16.227], [0.326, 0.574, 23.073], [6.015, 6.36, 18.841], [4.241, 5.577, 19.276], [6.947, 0.339, 21.62], [10.207, 7.136, 16.356], [8.132, 1.383, 12.502], [2.996, 7.572, 22.981], [1.807, 0.442, 21.552], [8.893, 7.443, 18.255], [1.413, 7.049, 21.774], [5.918, 8.993, 21.352], [0.422, 2.145, 20.946], [2.862, 6.898, 20.179], [0.955, 9.018, 21.888], [6.065, 3.055, 16.404], [8.145, 1.732, 13.833], [6.003, 8.855, 15.106], [6.834, 1.899, 18.639], [9.617, 8.851, 12.15], [8.544, 2.576, 16.922], [5.685, 6.278, 14.713], [0.433, 0.302, 15.763], [9.744, 8.735, 15.27], [5.127, 0.543, 17.475], [0.356, 8.848, 12.736], [6.363, 7.859, 17.638], [10.573, 9.768, 14.93], [3.808, 0.341, 17.679], [8.73, 3.019, 14.154], [1.243, 7.901, 12.316], [10.635, 3.338, 14.945], [8.664, 10.52, 18.12], [10.032, 4.243, 18.585], [0.433, 2.08, 18.114]]}, "run_times": ["melt and quench of 2 cells with the learned potential PET-MAD, 64 runs (163 atoms): 2,008 to 6,392 s each on 4 vCPUs (AMD EPYC, Intel Xeon).", "r²SCAN relaxation, 120 runs (163 atoms): 135 to 1,587 s each on 16 vCPUs (AMD EPYC, Intel Xeon).", "HSE06 single point, 3 runs (163 atoms): 745 to 1,022 s each on 16 vCPUs (Intel Xeon)."]}